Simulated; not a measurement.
{"formula": "Ba3Pt2ScO9", "space_group": "P-3m1", "property": "magnetic ground state among collinear orders", "method": {"name": "r²SCAN", "program": "dft", "known_error": "On oxides and halides that come out as metals without a U in our tests, it told rightly whether a magnet has a net moment or is an antiferromagnet in 25 of 44, and gave moments to 32 of 38 that have no magnetic order. Its competing phases and elements may have used any of our builds. Put on one zero, their energies agreed within 0.13 meV per atom in nine of ten, but about one magnetic run in fifty ended in another state."}, "notes": ["The moments are spins alone, and a site's is that within a sphere whose radius is about 0.4 of its atom's shortest bond.", "A label such as O1 counts that element's sites, in the structure's order.", "The values with spin–orbit coupling rest on a further run, with no atom moved and the spins started along c. All the others leave it out.", "Without a U, r²SCAN can turn an insulating oxide or halide with moments into a metal.", "r²SCAN can give a metal moments that are too large, or that the real one lacks, and can choose the wrong order."], "caution": "Some of these results are doubtful; see the notes after them.", "values": {"magnetic_order": "ferromagnetic", "kind_of_order_is_decided_in_this_method": true, "net_moment_μB_per_formula_unit": 1.0, "magnetisation_T": 0.058, "site_moments_μB": {"Pt": 0.17, "O1": 0.09, "O2": 0.04}, "spin_polarisation_at_fermi_level_percent": -89, "whole_band_gap_of_the_insulating_spin_eV": 1.11, "with_spin_orbit": {"sizes_of_spin_moments_μB": {"Pt": 0.0}, "net_spin_moment_μB_per_formula_unit": 0.0}, "without_it_on_the_same_k_points": {"sizes_of_spin_moments_μB": {"Pt": 0.17}, "net_spin_moment_μB_per_formula_unit": 1.0}, "list_of_orders": [{"order": "parallel spins", "energy_meV_per_magnetic_atom": 0}, {"order": "no moments", "energy_meV_per_magnetic_atom": 14.2}]}, "structure": {"cell": {"a": 5.752, "c": 7.056}, "sites": [["Ba", "1a", 0, 0, 0], ["Ba", "2d", "1/3", "2/3", 0.328], ["Pt", "2d", "1/3", "2/3", 0.8313], ["Sc", "1b", 0, 0, 0.5], ["O", "3e", 0.5, 0, 0], ["O", "6i", 0.1713, 0.8287, 0.6709]], "relaxed_in": "r²SCAN", "starting_structure": "a calculated one from the Alexandria database"}, "ground_state": {"method": "r²SCAN", "program": "dft", "energy_above_hull_meV_per_atom": 57}, "notes_on_the_results": {"notes": ["By their coarse meshes of k-points, the list's energies can be several meV off.", "The polarisation is averaged over about 0.1 eV, and is negative since it favours the minority spin.", "The pairs that O bridges at over 140° are Pt–O–Pt at 4.09 Å (180°).", "This is the lowest state found from 13 collinear starts. The list's distances and energies, per Pt, are from rougher runs with fewer k-points, on the structure relaxed from parallel spins. With the full k-points, and relaxed only where that promised a gain, the best other state lies 13.1 meV per Pt higher.", "The Pt ions lie on a symmetry axis and, by a rough count from the net moment, may have their d level partly filled. Uniform strains that split it led to no clearly lower state, but no run started from a Jahn–Teller distortion that alternates from ion to ion. So r²SCAN could have missed a gap that needs such a distortion, or an order of the orbitals or charges.", "The ground state's Fermi level lies about 0.2 eV below a gap of about 0.9 eV, with 1 hole between them for every 15 atoms. It is a half-metal, with its gap in the majority spin. The polarisation's average reaches an edge of that gap, so the polarisation isn't a half-metal's 100% in the other spin, and the crystal may only be near one.", "Its states at the Fermi level have no value with spin–orbit coupling, since the ground state and the further runs with it and without it don't all have the same net moment, which may or may not be the coupling's doing.", "The moments vanish in a run with spin–orbit coupling, so the magnetic order that is given may exist only without it."]}}